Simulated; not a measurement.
{"formula": "La6Ti3S14", "space_group": "P3", "property": "refractive index and optical absorption", "method": {"name": "r²SCAN by independent particles, moved to HSE06's gap, without excitons, local fields, phonons or spin–orbit coupling", "program": "dft", "known_error": "We have no test on magnets, and in our tests on 54 other crystals with direct gaps over 1.2 eV, it missed the refractive index measured below the gap by 3% on average."}, "notes": ["HSE06 can hold up moments and open a false gap in a compound that is really a metal, as many with one d electron or a mixed valence are.", "The onsets share the error of HSE06's gap. In our tests on 44 magnetic insulators of 3d metals, HSE06 missed the measured gap, mostly an edge of absorption, by 0.7 eV on average, and was usually too wide.", "The remaining notes are on the crystal's structure and ground state.", "r²SCAN can choose the wrong magnetic order, or give one to a crystal that really has none."], "caution": "Some of these results are doubtful; see the notes after them.", "structure": {"cell": {"a": 10.378, "c": 5.892}, "sites": [["La", "3d", 0.0237, 0.4605, 0], ["La", "3d", 0.3084, 0.2064, 0.4978], ["Ti", "1a", 0, 0, 0.0764], ["Ti", "1b", "1/3", "2/3", 0.583], ["Ti", "1c", "2/3", "1/3", 0.7327], ["S", "1a", 0, 0, 0.6966], ["S", "1b", "1/3", "2/3", 0.203], ["S", "3d", 0.0807, 0.2294, 0.2226], ["S", "3d", 0.1864, 0.7492, 0.7282], ["S", "3d", 0.4266, 0.2473, 0.9674], ["S", "3d", 0.51, 0.0937, 0.5001]], "relaxed_in": "r²SCAN", "starting_structure": "a calculated one from the Alexandria database"}, "values": {"refractive_index_at_long_wavelengths": 2.79, "electronic_permittivity": 7.77, "refractive_index_at_589_nm": 2.59, "refractive_index_at_589_nm_by_polarisation": {"across c": 2.53, "along c": 2.71}, "birefringence_at_long_wavelengths": 0.137, "birefringence_at_589_nm": 0.175, "abbe_number": null, "onset_of_direct_absorption_at_1_per_μm_eV": 1.1, "onset_above_band_gap_eV": 0.0, "onset_of_direct_absorption_at_10_per_μm_eV": 1.16, "direct_absorption_at_589_nm_per_μm": 3.0, "efficiency_of_an_ideal_solar_cell_0.5_μm_thick_by_direct_absorption_percent": 30.2}, "ground_state": {"method": "r²SCAN", "program": "dft", "energy_above_hull_meV_per_atom": 16, "magnetic_order": "antiferromagnetic"}, "notes_on_the_results": {"notes": ["Every transition is moved up by 0.64 eV, which makes the least direct gap 1.10 eV, as in HSE06. That is also its band gap.", "The transition across r²SCAN's least direct gap is forbidden or nearly so: its Kane energy 2|p|²/m is under 0.01 eV. The first transition at that point whose mean Kane energy is 1 eV or more lies 2.64 eV higher. But absorption is strong just above that gap, so the transition across the least direct gap doesn't describe the edge.", "Up to 8 eV, the mean ε₂, smoothed, has 5 peaks, of which the lowest in energy and the most prominent are 4.2 at 1.3 eV, 1.4 at 2.6 eV, 9.9 at 4.6 eV and 7.5 at 7.2 eV.", "Light of 589 nm lies above the direct gap, so the index there is the real part of a complex one, which we haven't tested and which can change fast with the wavelength. The mean index rises by 0.3390 from 656 to 486 nm, for an Abbe number of 4.7, which doesn't count, since the crystal absorbs at or near those wavelengths.", "Sunlight (AM1.5G) offers 44.3 mA/cm² above the band gap of 1.10 eV, of which a film 500 nm thick on a mirror, with no reflection at its front, absorbs 40.9. With only the radiative loss of a perfect absorber with that gap, a film's efficiency would be 30.2%. That is as uncertain as the absorption near the edge.", "The shift exceeds the gap that it corrects, so the strength of the absorption near the edge is uncertain. Where that absorption is strong, the index is uncertain too, even at long wavelengths. In a magnet one shift for all transitions is crude, and those within an ion's own shell, which colour many such crystals, are missing. r²SCAN misplaces the f levels of La, so the transitions from or to them are unreliable.", "The remaining notes are on the crystal's structure and ground state.", "Without a U, the gap in r²SCAN of a compound with moments on an open d shell can be several times too narrow."]}, "run_times": {"this_property": ["HSE06 single point with band energies (46 atoms, 9 k-points, bands at 4 k-points, spin-polarised): 4.1 min on 32 vCPUs (AMD EPYC).", "r²SCAN single point with independent-particle optics, 2 runs (46 atoms, 4×4×4 k-mesh, spin-polarised): 3.1 min (1 k-point for the optics, 231 empty bands) and 4.9 h (375 empty bands) on 16 vCPUs (AMD EPYC).", "Together these used 82 vCPU-hours."]}}